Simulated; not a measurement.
{"formula": "Y2MgPt4Al3", "space_group": "P-4m2", "property": "relaxed structure and formation energy", "method": {"name": "r²SCAN", "program": "our DFT code", "known_error": "On alloys and other crystals with few anions or none in our tests, it missed measured formation enthalpies by 0.05 eV per atom and volumes by 1.5% on average. Its competing phases and elements may have used any of our builds. Put on one zero, their energies agreed within 0.13 meV per atom in nine of ten, but about one magnetic run in fifty ended in another state."}, "notes": ["A learned potential took the relaxation's first steps, and DFT finished it. No distortion of lower symmetry was looked for, except any that an order of spins or orbitals brings, so the crystal may be unstable against one.", "The values with spin–orbit coupling rest on a further run, with no atom moved. All the others leave it out. In our tests on six compounds, our DFT code and VASP differed by 0.01 eV per atom on average in the coupling's effect on the formation energy.", "The hull is built from a list of measured and predicted phases of these elements, in the same method. Most of those were relaxed by a learned potential and then loosely by DFT, which in a few left the potential's cell as it was.", "In our tests the cohesive energies of 22 transition metals missed by 0.4 eV per atom on average, and a compound carries its elements' errors in proportion.", "The states at the Fermi level are averaged over about 0.1 eV.", "A label such as Pt1 counts that element's sites, in the structure's order.", "The formation energy is relative to hcp Y (ferromagnetic in r²SCAN, unlike the real metal; the moments lower that metal by about 40 meV per Y atom), hcp Mg, fcc Pt and fcc Al.", "Our list of phases has no other structure of this formula, so none was compared."], "values": {"formation_energy_eV_per_atom": -1.127, "energy_above_hull_meV_per_atom": 45, "cohesive_energy_eV_per_atom": 5.47, "band_gap_eV": 0.0, "states_at_fermi_level_per_eV_per_atom": 0.47, "unenhanced_sommerfeld_coefficient_mJ_per_K2_per_mol_of_atoms": 1.11, "density_g_per_cm3": 9.53, "volume_Å3_per_atom": 18.54, "magnetic_order": "none", "formation_energy_with_spin_orbit_eV_per_atom": -1.114, "band_gap_with_spin_orbit_eV": 0.0, "states_at_fermi_level_with_spin_orbit_per_eV_per_atom": 0.46, "dimensions_of_bonding": 3, "is_polar": false, "nearest_neighbours_Å": {"Pt–Al": 2.46, "Mg–Pt": 2.62, "Y–Pt": 3.13}, "neighbours": {"Y": "8 Pt (4 at 3.13 and 4 at 3.39 Å), 6 Al (4 at 3.18 and 2 at 3.46 Å) and 2 Mg at 3.46 Å", "Mg": "4 Pt at 2.62 Å, 4 Al at 2.91 Å and 4 Y at 3.46 Å [distorted cuboctahedron]", "Pt1 and Pt2": "4 Al at 2.49 Å, 4 Pt at 2.91 Å and 4 Y at 3.39 Å [distorted cuboctahedron]", "Pt3": "3 Al (1 at 2.46 and 2 at 2.62 Å), 2 Mg at 2.62 Å and 4 Y at 3.13 Å", "Al1": "4 Pt at 2.62 Å, 4 Mg at 2.91 Å and 4 Y at 3.46 Å [distorted cuboctahedron]", "Al2": "5 Pt (1 at 2.46 and 4 at 2.49 Å) and 4 Y at 3.18 Å"}, "lowest_mixture_of_other_formulas": [{"formula": "Y2Pt4Al3", "space_group": "Cmce", "share_of_atoms": 0.6, "formation_energy_eV_per_atom": -1.257, "structure_is_from": "Alexandria"}, {"formula": "Mg3Pt2Al", "space_group": "Fd-3m", "share_of_atoms": 0.2, "formation_energy_eV_per_atom": -0.853}, {"formula": "YPtAl", "space_group": "Pnma", "share_of_atoms": 0.2, "formation_energy_eV_per_atom": -1.241, "structure_is_from": "the Materials Project"}], "energy_above_that_mixture_meV_per_atom": 45}, "structure": {"cell": {"a": 4.111, "c": 10.967}, "sites": [["Y", "2g", 0, 0.5, 0.2541], ["Mg", "1a", 0, 0, 0], ["Pt", "1c", 0.5, 0.5, 0.5], ["Pt", "1d", 0, 0, 0.5], ["Pt", "2g", 0, 0.5, 0.8526], ["Al", "1b", 0.5, 0.5, 0], ["Al", "2g", 0, 0.5, 0.6282]], "relaxed_in": "r²SCAN", "before_relaxation": {"source": "a calculated one from the Alexandria database", "space_group": "P-4m2", "cell": {"a": 4.11, "c": 11.153}, "sites": [["Y", "2g", 0, 0.5, 0.2543], ["Mg", "1a", 0, 0, 0], ["Pt", "1c", 0.5, 0.5, 0.5], ["Pt", "1d", 0, 0, 0.5], ["Pt", "2g", 0, 0.5, 0.852], ["Al", "1b", 0.5, 0.5, 0], ["Al", "2g", 0, 0.5, 0.6293]]}}, "notes_on_the_results": {"notes": ["No lower state came from starting with parallel or opposed spins. The first, coarse run had moments, which died in the relaxation."]}, "run_times": {"relaxation_and_ground_state": ["The learned potential PET-MAD, first guess at the structure, which DFT may not use (10 atoms): 13 s on 4 vCPUs (AMD EPYC).", "Our DFT code, r²SCAN single point, 8 runs (10 atoms): from 8 s (196 k-points, light settings) to 28 s (196 k-points, spin-polarised, light settings) on 4 vCPUs, summing to 2.3 min.", "Our DFT code, r²SCAN single point, 4 runs (20 atoms, spin-polarised, light settings): from 14 s (98 k-points) to 21 s (108 k-points) on 16 vCPUs (AMD EPYC), summing to 71 s.", "Our DFT code, r²SCAN relaxation, 2 runs (10 atoms, 196 k-points, spin-polarised, 7 steps): 18 to 21 s each on 16 vCPUs (AMD EPYC).", "Our DFT code, r²SCAN single point with band energies (10 atoms, 256 k-points, bands at 126 k-points): 11 s on 16 vCPUs (AMD EPYC).", "Our DFT code, r²SCAN single point with density of states (10 atoms, 147 k-points, 1,176-point k-mesh for the density of states): 17 s on 4 vCPUs (AMD EPYC).", "Our DFT code, r²SCAN+SOC single point with density of states (10 atoms, 147 k-points, 1,176-point k-mesh for the density of states): 22 s on 16 vCPUs (AMD EPYC).", "Together these used 49 vCPU-minutes."]}}